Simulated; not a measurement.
{"conductor": "Cu (fcc)", "boundary": "Σ13 (431)[-111] symmetric tilt boundary", "disorientation_deg": 27.8, "guest": "C", "series": ["The resistance that guests add to the Σ13 (431)[-111] symmetric tilt boundary of Cu (fcc)", "The resistance that C adds to conductors' grain boundaries"], "method": "Landauer transmission at zero bias between two semi-infinite perfect crystals, from plane-wave PAW DFT in our DFT code, in r²SCAN, PBEsol and LAK (the meta-GGA of Lebeda, Aschebrock and Kümmel), all on one structure. The junction's potential comes from a slab of 139 atoms, with about 15 Å or more of each crystal, k-points that span 38 Å or more, a Gaussian smearing of 0.1 eV and no search for lower electronic states. Each crystal's potential comes from a bulk run of its own. The plane waves fade out smoothly around 450 eV in r²SCAN, 390 eV in PBEsol and 570 eV in LAK. The conductance per area, G, is averaged over the electrons' energies at 300 K, with the atoms at rest, and is summed over 603 inequivalent k-points in r²SCAN, which the program refined. With G₁ and G₂ the perfect crystals' ballistic conductances, the specific resistance is 1/G − (1/G₁ + 1/G₂)/2, a formula that takes the arriving electrons' directions to be randomised. 1 fΩ m² is 10⁻¹⁵ Ω m². Those sizes and methods are of the cell with 3.07 guests per nm². The clean boundary has the same cutoffs, in its own repeat.", "structure_found_by": "The clean boundary is flat, ordered and at 0 K. 692 trials on interatomic potentials, ranked by the learned potential PET-MAD, proposed its forms. r²SCAN relaxed the best in a periodic bicrystal, whose boundaries are about 12 Å apart, and this is the lowest that ended soundly, or the simplest that ties with it. It was then set between two perfect crystals at r²SCAN's lattice, which were held at the offset of that bicrystal's grains, and r²SCAN relaxed the 19 Å between them again, in a slab with about 7 Å or more of each. At 1.02 guests per nm², a learned potential proposed the guest's sites, r²SCAN relaxed 6 of them, and the lowest sound one was taken. Each denser cell starts from that site in a smaller repeat, with no new search, so it needn't be the lowest form at its coverage, and whether it would form wasn't calculated. Every cell was relaxed as a bicrystal with guests at one of its two boundaries, whose grains could part and slide, and then between perfect crystals as the clean one was. The guests are an ordered array, and not a random one. The dilute guest had no moment over 0.1 μB, so no cell has spin.", "tests": "On 15 ordered grain boundaries in 11 conductors, 25 Å of each crystal in the slab changed the resistance by at most 0.5%. Relaxing a region about 10 Å thicker around each of those boundaries changed its resistance by at most 2%. As a second code, SIESTA with TBtrans repeated 200 of our smaller ordered boundaries in PBEsol, on the same structures and by the same formula. Of those, 95 had a guest, and 183 were drawn at random. It gave no result on 2 more. Our DFT code's whole resistance differed from SIESTA's by a median 1.3%, and by at most 20%. In seven null tests, in which the guest was the host's own atom in a shaken supercell, the resistance came within 1.5% of the clean boundary's, and our margin for a real change is twice that. Without the refined run, what the guests add in the main method moved by a median 0.2% of the clean boundary's resistance, and by at most 3%, in 51 cells of 19 cases. A null test at copper's coherent twin was then 3.6% off, so without that run the margin is 7% at a boundary that reflects under a tenth.", "lab_check": "We found no usable measurement of what a known amount of an impurity adds to a boundary's resistance. On elemental metals' clean boundaries this method missed its lab check, as in earlier studies, since real polycrystals resisted up to several times as much.", "the_dilute_site": {"about": "In r²SCAN, PBEsol and RPBE, on r²SCAN's structures, scaled to each method's lattice, at a fixed length and at 0 K. A negative energy favours the boundary over the guest's lowest site in the bulk. In 20 tests, twice the area moved such an energy by about 0.04 eV on average (3 to 6% of the mean size), and by 0.2 eV at most. The lab check above isn't of these energies.", "sort": "an added atom", "distance_from_the_boundary's_plane_A": 1.25, "segregation_energy_eV": {"r²SCAN": -0.85, "PBEsol": -0.87, "RPBE": -0.6}}, "by_coverage": [{"guests_per_nm2": 1.02, "guests'_spacing_along_their_rows_and_between_those_A": [9.8, 10.0], "doubts": ["Some of these results are doubtful; see the notes after them."], "results": {"r²SCAN": {"specific_resistance_fOhm_m2": 0.258, "conductance_per_fOhm_m2": 0.8915, "perfect_crystal's_ballistic_conductance_per_fOhm_m2": 1.16, "percent_of_channels_reflected": 23.0, "program's_estimate_of_the_k_sum's_error_in_the_conductance_percent": 0.8}, "PBEsol": {"specific_resistance_fOhm_m2": 0.254, "conductance_per_fOhm_m2": 0.8947, "perfect_crystal's_ballistic_conductance_per_fOhm_m2": 1.16, "percent_of_channels_reflected": 22.7, "program's_estimate_of_the_k_sum's_error_in_the_conductance_percent": 0.8}, "LAK": {"specific_resistance_fOhm_m2": 0.266, "conductance_per_fOhm_m2": 0.8835, "perfect_crystal's_ballistic_conductance_per_fOhm_m2": 1.15, "percent_of_channels_reflected": 23.5, "program's_estimate_of_the_k_sum's_error_in_the_conductance_percent": 0.8}}, "clean_boundary's_specific_resistance_fOhm_m2": {"r²SCAN": 0.141, "PBEsol": 0.141, "LAK": 0.146}, "added_resistance_fOhm_m2": {"r²SCAN": 0.116, "PBEsol": 0.113, "LAK": 0.119}, "added_as_percent_of_the_clean": {"r²SCAN": 82, "PBEsol": 81, "LAK": 82}, "agreement": "All 3 methods with a value have it raise the resistance, by 81% to 82%.", "in_r²SCAN": {"guest's_neighbours_within_1.25_times_its_shortest_bonds_A": {"Cu": [2.01, 2.01, 2.02, 2.05, 2.05, 2.06, 2.06]}, "widening_over_the_clean_boundary_A": 0.05, "grains'_slide_from_the_start_A": 0.51, "largest_change_in_a_distance_under_3.5_A_from_the_start_A": 0.52, "guest's_Bader_charge_e": -1.02}, "notes_on_the_results": {"doubts": ["From its start at the searched site the grains slid by 0.5 Å, and neighbours' distances changed by up to 0.5 Å. So the boundary has changed its form, and the added resistance includes that.", "In r²SCAN and PBEsol and LAK this cell or the clean one lacks the second, refined self-consistent run, so their difference is less sure."]}}, {"guests_per_nm2": 3.07, "guests'_spacing_along_their_rows_and_between_those_A": [5.7, 5.8], "doubts": ["Some of these results are doubtful; see the notes after them."], "results": {"r²SCAN": {"specific_resistance_fOhm_m2": 0.532, "conductance_per_fOhm_m2": 0.7158, "perfect_crystal's_ballistic_conductance_per_fOhm_m2": 1.16, "percent_of_channels_reflected": 38.1, "program's_estimate_of_the_k_sum's_error_in_the_conductance_percent": 0.6}, "PBEsol": {"specific_resistance_fOhm_m2": 0.524, "conductance_per_fOhm_m2": 0.7204, "perfect_crystal's_ballistic_conductance_per_fOhm_m2": 1.16, "percent_of_channels_reflected": 37.7, "program's_estimate_of_the_k_sum's_error_in_the_conductance_percent": 0.5}, "LAK": {"specific_resistance_fOhm_m2": 0.552, "conductance_per_fOhm_m2": 0.7047, "perfect_crystal's_ballistic_conductance_per_fOhm_m2": 1.15, "percent_of_channels_reflected": 38.9, "program's_estimate_of_the_k_sum's_error_in_the_conductance_percent": 0.6}}, "clean_boundary's_specific_resistance_fOhm_m2": {"r²SCAN": 0.141, "PBEsol": 0.141, "LAK": 0.146}, "added_resistance_fOhm_m2": {"r²SCAN": 0.39, "PBEsol": 0.383, "LAK": 0.406}, "added_as_percent_of_the_clean": {"r²SCAN": 276, "PBEsol": 272, "LAK": 277}, "agreement": "All 3 methods with a value have it raise the resistance, by 272% to 277%.", "in_r²SCAN": {"guest's_neighbours_within_1.25_times_its_shortest_bonds_A": {"Cu": [2.0, 2.0, 2.01, 2.06, 2.06, 2.08, 2.09]}, "widening_over_the_clean_boundary_A": 0.09, "grains'_slide_from_the_start_A": 0.59, "largest_change_in_a_distance_under_3.5_A_from_the_start_A": 0.42, "guest's_Bader_charge_e": -1.01}, "notes_on_the_results": {"doubts": ["From its start at the searched site the grains slid by 0.6 Å, and neighbours' distances changed by up to 0.4 Å. So the boundary has changed its form, and the added resistance includes that.", "In r²SCAN and PBEsol and LAK this cell or the clean one lacks the second, refined self-consistent run, so their difference is less sure."]}}], "the_boundary": {"about": "In r²SCAN, for the clean boundary in the periodic bicrystal. A bond joins atoms within 3.05 Å. An atom is disturbed if its neighbours lie, as a root mean square, over a tenth of the shortest bond from their places in either grain.", "lattice_constants_A": [3.576, 3.576, 3.576], "energy_J_m2": 0.94, "excess_volume_A3_per_A2": 0.28, "repeat's_area_A2": 32.6, "the_boundary's_plane_is": "a mirror", "disturbed_atoms_per_nm2": 36.8, "net_bonds_missing_per_nm2": 24.5, "shortest_distances_A": {"bicrystal": {"Cu–Cu": 2.29}, "bulk": {"Cu–Cu": 2.53}}}, "structure_at_3.07_guests_per_nm2": {"guest's_place_among_the_atoms_between_counted_from_0": 23, "repeat_in_the_plane_A": [[6.1932, 0.0, 0.0], [2.0644, 5.2632, 0.0]], "lower_crystal": {"fills_the_heights_below_A": 2.937, "vectors_A": [[2.0644, 5.2632, 0.0], [-6.1932, 0.0, 0.0], [-2.0644, 1.417, 0.3506]], "atoms_A": [["Cu", 2.036, 0.639, 6.268]]}, "atoms_between_A": [["Cu", 2.034, 3.673, 3.115], ["Cu", 6.165, 5.089, 3.461], ["Cu", 2.033, 1.252, 3.81], ["Cu", 6.167, 2.662, 4.177], ["Cu", 4.094, 4.083, 4.51], ["Cu", 6.159, 0.23, 4.877], ["Cu", 4.107, 1.658, 5.195], ["Cu", 2.033, 3.072, 5.587], ["Cu", 6.155, 4.474, 5.917], ["Cu", 2.031, 0.643, 6.241], ["Cu", 6.193, 2.036, 6.663], ["Cu", 4.085, 3.464, 6.965], ["Cu", 2.007, 4.899, 7.356], ["Cu", 4.117, 1.072, 7.586], ["Cu", 2.058, 2.433, 8.09], ["Cu", 6.143, 3.825, 8.354], ["Cu", 1.999, 0.029, 8.634], ["Cu", 6.313, 1.479, 9.419], ["Cu", 4.11, 2.904, 9.521], ["Cu", 1.985, 4.243, 9.765], ["Cu", 4.062, 0.457, 9.86], ["Cu", 2.162, 2.057, 11.004], ["Cu", 6.157, 3.442, 11.013], ["C", 5.007, 1.797, 11.01], ["Cu", 3.998, 4.909, 11.013], ["Cu", 4.069, 0.451, 12.162], ["Cu", 1.989, 4.233, 12.259], ["Cu", 4.115, 2.896, 12.5], ["Cu", 6.323, 1.47, 12.595], ["Cu", 2.006, 0.016, 13.391], ["Cu", 6.152, 3.813, 13.669], ["Cu", 2.067, 2.418, 13.932], ["Cu", 4.126, 1.054, 14.438], ["Cu", 2.017, 4.88, 14.668], ["Cu", 4.095, 3.446, 15.057], ["Cu", 6.205, 2.018, 15.357], ["Cu", 2.043, 0.624, 15.782], ["Cu", 6.166, 4.452, 16.105], ["Cu", 2.045, 3.051, 16.435], ["Cu", 4.121, 1.639, 16.831], ["Cu", 6.172, 0.209, 17.144], ["Cu", 4.107, 4.061, 17.515], ["Cu", 6.181, 2.64, 17.848], ["Cu", 2.049, 1.231, 18.215], ["Cu", 6.179, 5.069, 18.563], ["Cu", 2.05, 3.651, 18.908], ["Cu", 4.117, 2.238, 19.273], ["Cu", 6.181, 0.818, 19.608], ["Cu", 4.116, 4.667, 19.965], ["Cu", 6.184, 3.245, 20.312], ["Cu", 2.053, 1.829, 20.67], ["Cu", 4.119, 0.41, 21.018], ["Cu", 2.056, 4.257, 21.366]], "upper_crystal": {"fills_the_heights_above_A": 21.543, "vectors_A": [[-2.0644, -5.2632, 0.0], [6.1932, 0.0, 0.0], [2.0644, -1.417, 0.3506]], "atoms_A": [["Cu", 6.185, 5.066, 18.563]]}}, "run_times": ["r²SCAN relaxation between two leads, in our DFT code (92 atoms): 11 s on one H200.", "r²SCAN relaxation of a bicrystal and its third vector, in our DFT code, 2 runs (204 to 205 atoms): 11 to 23 s each on one H100.", "r²SCAN relaxation between two leads, in our DFT code, 2 runs (93 to 277 atoms): 14 to 27 s each on one H100.", "r²SCAN transmission in our DFT code, 2 runs (139 to 415 atoms): 116 to 496 s each on one H100.", "PBEsol transmission in our DFT code, 3 runs (138 to 415 atoms): 100 to 464 s each on one H100.", "LAK transmission in our DFT code, 2 runs (139 to 415 atoms): 123 to 722 s each on one H100.", "r²SCAN transmission in our DFT code (138 atoms): 2,221 s on 32 vCPUs (Intel Xeon).", "LAK transmission in our DFT code (138 atoms): 2,374 s on 32 vCPUs (AMD EPYC).", "r²SCAN relaxation of a bicrystal and its third vector, in our DFT code, 2 runs (68 to 69 atoms): 138 to 157 s each on 16 vCPUs (AMD EPYC 9755, Intel Xeon)."]}